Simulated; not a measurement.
{"formula": "Eu2NiRhIn4", "space_group": "Amm2", "property": "relaxed structure and formation energy", "method": {"name": "r²SCAN", "program": "dft", "known_error": "On alloys and other crystals with few anions or none in our tests, it missed measured formation enthalpies by 0.05 eV per atom and volumes by 1.5% on average. Its competing phases and elements may have used any of our builds. Put on one zero, their energies agreed within 0.13 meV per atom in nine of ten, but about one magnetic run in fifty ended in another state."}, "notes": ["A learned potential took the relaxation's first steps, and DFT finished it. No distortion of lower symmetry was looked for, except any that an order of spins or orbitals brings, so the crystal may be unstable against one.", "The hull is built from a list of measured and predicted phases of these elements, in the same method. Most of those were relaxed by a learned potential and then loosely by DFT, which in a few left the potential's cell as it was.", "In our tests the cohesive energies of 22 transition metals missed by 0.4 eV per atom on average, and a compound carries its elements' errors in proportion.", "The states at the Fermi level are averaged over about 0.1 eV.", "A label such as Eu1 counts that element's sites, in the structure's order.", "Our list of phases has no other structure of this formula, so none was compared.", "r²SCAN puts Eu's filled 4f levels too high, which narrows the gap of a compound of divalent Eu or closes it, and its volume can be 5% too small.", "r²SCAN can choose the wrong magnetic order in a metal."], "structure": {"cell": {"a": 7.792, "b": 4.408, "c": 10.466}, "sites": [["Eu", "2a", 0, 0, 0], ["Eu", "2b", 0.5, 0, 0.1207], ["Ni", "2a", 0, 0, 0.2774], ["Rh", "2b", 0.5, 0, 0.8445], ["In", "4c", 0.192, 0, 0.7112], ["In", "4c", 0.2978, 0, 0.4068]], "relaxed_in": "r²SCAN", "before_relaxation": {"source": "a calculated one from the Open Quantum Materials Database", "space_group": "Amm2", "cell": {"a": 7.9, "b": 4.423, "c": 10.294}, "sites": [["Eu", "2a", 0, 0, 0], ["Eu", "2b", 0.5, 0, 0.1211], ["Ni", "2a", 0, 0, 0.2773], ["Rh", "2b", 0.5, 0, 0.8436], ["In", "4c", 0.1929, 0, 0.7098], ["In", "4c", 0.2982, 0, 0.4089]]}}, "values": {"formation_energy_eV_per_atom": -0.558, "energy_above_hull_meV_per_atom": 13, "cohesive_energy_eV_per_atom": 3.57, "band_gap_eV": 0.0, "states_at_fermi_level_per_eV_per_atom": 0.72, "unenhanced_sommerfeld_coefficient_mJ_per_K2_per_mol_of_atoms": 1.69, "density_g_per_cm3": 8.54, "volume_Å3_per_atom": 22.47, "magnetic_order": "ferromagnetic", "kind_of_order_is_decided_in_this_method": true, "net_moment_μB_per_formula_unit": 14.07, "dimensions_of_bonding": 3, "is_polar": true, "nearest_neighbours_Å": {"Ni–In": 2.69, "Rh–In": 2.78, "Eu–Rh": 2.89, "Eu–Ni": 2.9}, "neighbours": {"Eu1": "3 Ni (1 at 2.90 and 2 at 3.21 Å) and 10 In (4 at 3.35, 2 at 3.37 and 4 at 3.46 Å)", "Eu2": "3 Rh (1 at 2.89 and 2 at 3.22 Å) and 10 In (2 at 3.38, 4 at 3.39 and 4 at 3.51 Å)", "Ni": "6 In (2 at 2.69 and 4 at 2.75 Å) and 3 Eu (1 at 2.90 and 2 at 3.21 Å)", "Rh": "6 In (2 at 2.78 and 4 at 2.79 Å) and 3 Eu (1 at 2.89 and 2 at 3.22 Å)", "In1": "2 Ni at 2.75 Å, 1 Rh at 2.78 Å, 4 In (1 at 2.99, 2 at 3.12 and 1 at 3.29 Å) and 5 Eu (1 at 3.37, 2 at 3.39 and 2 at 3.46 Å)", "In2": "1 Ni at 2.69 Å, 2 Rh at 2.79 Å, 4 In (2 at 3.12, 1 at 3.15 and 1 at 3.29 Å) and 5 Eu (2 at 3.35, 1 at 3.38 and 2 at 3.51 Å)"}, "lowest_mixture_of_other_formulas": [{"formula": "EuRhIn2", "space_group": "Cmcm", "share_of_atoms": 0.5, "formation_energy_eV_per_atom": -0.657, "structure_is_from": "the Materials Project"}, {"formula": "EuIn2", "space_group": "P6_3/mmc", "share_of_atoms": 0.375, "formation_energy_eV_per_atom": -0.647, "structure_is_from": "the Materials Project"}, {"formula": "Ni", "share_of_atoms": 0.125}], "energy_above_that_mixture_meV_per_atom": 13}, "notes_on_the_results": {"notes": ["The formation energy is relative to distorted bcc Eu (antiferromagnetic in r²SCAN), ferromagnetic fcc Ni, fcc Rh and tetragonal In."]}, "run_times": {"relaxation_and_ground_state": ["The learned potential PET-OMat, first guess at the structure, which DFT may not use (8 atoms): 6 s on 4 vCPUs (Intel Xeon).", "r²SCAN single point, 4 runs (8 atoms, spin-polarised): from 24 s (75 k-points) to 50 s (240 k-points, light settings) on 4 vCPUs (Intel Xeon), summing to 2.4 min.", "r²SCAN single point, 14 runs (spin-polarised): from 25 s (16 atoms, 120 k-points, light settings) to 7.0 min (32 atoms, 144 k-points) on 16 vCPUs (Intel Xeon), summing to 19 min.", "r²SCAN relaxation, 5 runs (spin-polarised, 5 steps): from 33 s (8 atoms, 240 k-points) to 4.3 min (32 atoms, 144 k-points) on 16 vCPUs (Intel Xeon), summing to 8.7 min.", "r²SCAN single point with band energies (8 atoms, 576 k-points, bands at 244 k-points, spin-polarised): 82 s on 16 vCPUs (Intel Xeon).", "Together these used 8.0 vCPU-hours."]}}